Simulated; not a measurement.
{"formula": "Sc2Au2Sn", "space_group": "P4/mbm", "property": "vacancy", "of": {"defect": "Au vacancy", "charge": 0}, "method": {"name": "r²SCAN supercell, relaxed in a fixed cell", "program": "dft", "known_error": "In 25 pure metals the vacancy's energy was 0.3 eV from the measured one on average and up to 1.1 eV off; no alloy or metallic compound was checked, and of magnetic compounds only two oxides, whose O vacancies were 0.3 and 0.9 eV too high."}, "notes": ["It is in a supercell of 60 atoms that repeats every 10.8 Å.", "In the compound the chemical potential of Au is at most its element's, and wherever it is lower, the vacancy costs less by as much.", "The values leave out spin–orbit coupling.", "The remaining notes are on the crystal's structure and ground state.", "A real form can lie above another if it is made at high pressure or temperature. DFT can also misrank two forms, as r²SCAN puts rutile above anatase, and hcp Co above bcc."], "caution": "Some of these results are doubtful; see the notes after them.", "structure": {"cell": {"a": 7.608, "c": 3.516}, "sites": [["Sc", "4g", 0.1671, 0.6671, 0], ["Au", "4h", 0.3701, 0.8701, 0.5], ["Sn", "2b", 0, 0, 0.5]], "relaxed_in": "r²SCAN", "starting_structure": "a calculated one from the Materials Project"}, "values": {"formation_energy_with_its_atom_put_in_its_element_eV": 1.4, "the_same_with_no_atom_moved_eV": 1.67, "element_as": "fcc Au (space group Fm-3m)", "change_of_net_moment_muB": 0.0}, "ground_state": {"method": "r²SCAN", "program": "dft", "energy_above_hull_meV_per_atom": 50, "magnetic_order": "none"}, "notes_on_the_results": {"notes": ["Another defect let the crystal relax to a form that is 11 meV per atom lower, so the crystal is unstable at 0 K, and these numbers are for the undistorted form.", "Relaxing moves the nearest atoms: 1 Au by 0.21 Å inwards; 6 Sc by 0.12 Å inwards on average; 2 Sn by 0.02 Å inwards.", "A learned potential (PET-OMat) finds the crystal itself ready to distort, which may be its own error, so DFT started from the undistorted crystal. Other minima weren't looked for, and one may be lower.", "The remaining notes are on the crystal's structure and ground state.", "Another structure of this formula, one from the Materials Project in space group P4_2/mnm, lies 17 meV per atom below the crystal."]}, "run_times": {"this_property": ["The learned potential PET-OMat, relaxations of a supercell with a vacancy (59 atoms, 1 defect position): 40 s on 16 vCPUs (Intel Xeon).", "r²SCAN relaxation in a fixed cell, 2 runs (16 k-points): 34 s (60 atoms, 4 steps) and 87 s (59 atoms, 5 steps) on 16 vCPUs (Intel Xeon).", "r²SCAN single point, 5 runs: from 38 s (59 atoms, 16 k-points) to 4.9 min (60 atoms, 147 k-points) on 16 vCPUs (Intel Xeon), summing to 12 min.", "r²SCAN single point, 2 runs (10 atoms): 10 s (96 k-points) and 33 s (882 k-points) on 4 vCPUs (Intel Xeon).", "Together these used 4.0 vCPU-hours.", "Its runs, timed or not, include those on the perfect crystal, but not any shared ones behind its element's energy."]}}